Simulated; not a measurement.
{"formula": "Ti5Fe4Ir", "space_group": "P4/mmm", "property": "relaxed structure and formation energy", "method": {"name": "r²SCAN", "program": "dft", "known_error": "On magnetic metals in our tests, it missed measured formation enthalpies by 0.08 eV per atom and volumes by 2% on average. Its competing phases and elements may have used any of our builds. Put on one zero, their energies agreed within 0.13 meV per atom in nine of ten, but about one magnetic run in fifty ended in another state."}, "notes": ["A learned potential took the relaxation's first steps, and DFT finished it. No distortion of lower symmetry was looked for, except any that an order of spins or orbitals brings, so the crystal may be unstable against one.", "The values with spin–orbit coupling rest on a further run, with no atom moved and the spins started along c. All the others leave it out.", "The hull is built from a list of measured and predicted phases of these elements, in the same method. Most of those were relaxed by a learned potential and then loosely by DFT, which in a few left the potential's cell as it was.", "In our tests the cohesive energies of 22 transition metals missed by 0.4 eV per atom on average, and a compound carries its elements' errors in proportion.", "The states at the Fermi level are averaged over about 0.1 eV.", "A label such as Ti1 counts that element's sites, in the structure's order.", "The formation energy is relative to ω-Ti (lower in r²SCAN than its usual form), ferromagnetic bcc Fe and fcc Ir.", "Our list of phases has no other structure of this formula, so none was compared.", "r²SCAN puts the magnetic metals Cr, Fe and Co too low in energy beside many of their compounds, so one that has been made can seem unstable, most of all where that element is among its competing phases. In our tests, the formation energies of CoSb, Co₂P, Zr₂Co, HfCo₂, FeGe, FeSi and Cr₃Si lay about 0.1 to 0.2 eV per atom above measured ones, but those of Pt's alloys with Cr or Fe (CrPt₃, FePt, FePt₃ and Fe₃Pt) lay about as far below.", "r²SCAN can give a metal moments that are too large, or that the real one lacks, and can choose the wrong order."], "caution": "Some of these results are doubtful; see the notes after them.", "values": {"formation_energy_eV_per_atom": -0.386, "energy_above_hull_meV_per_atom": 19, "cohesive_energy_eV_per_atom": 5.31, "band_gap_eV": 0.0, "states_at_fermi_level_per_eV_per_atom": 0.55, "unenhanced_sommerfeld_coefficient_mJ_per_K2_per_mol_of_atoms": 1.3, "density_g_per_cm3": 7.93, "volume_Å3_per_atom": 13.71, "magnetic_order": "ferrimagnetic", "kind_of_order_is_decided_in_this_method": false, "net_moment_μB_per_formula_unit": 2.01, "formation_energy_with_spin_orbit_eV_per_atom": -0.385, "band_gap_with_spin_orbit_eV": 0.0, "states_at_fermi_level_with_spin_orbit_per_eV_per_atom": 0.55, "dimensions_of_bonding": 3, "is_polar": false, "nearest_neighbours_Å": {"Ti–Fe": 2.55, "Ti–Ir": 2.69}, "neighbours": {"Ti1": "8 Fe at 2.60 Å and 6 Ti at 3.00 Å", "Ti2": "8 Fe (4 at 2.60 and 4 at 2.62 Å) and 6 Ti (1 at 2.95 and 5 at 3.00 Å)", "Ti3": "4 Fe at 2.55 Å, 4 Ir at 2.69 Å and 6 Ti (1 at 2.95, 4 at 3.00 and 1 at 3.29 Å)", "Fe1": "8 Ti at 2.60 Å and 6 Fe (4 at 3.00, 1 at 3.02 and 1 at 3.03 Å)", "Fe2": "8 Ti (4 at 2.55 and 4 at 2.62 Å), 5 Fe (4 at 3.00 and 1 at 3.03 Å) and 1 Ir at 3.06 Å", "Ir": "8 Ti at 2.69 Å, 4 Ir at 3.00 Å and 2 Fe at 3.06 Å"}, "lowest_mixture_of_other_formulas": [{"formula": "TiFe", "space_group": "Pm-3m", "share_of_atoms": 0.6, "formation_energy_eV_per_atom": -0.228, "structure_is_from": "the Materials Project"}, {"formula": "Ti2FeIr", "space_group": "Fm-3m", "share_of_atoms": 0.4, "formation_energy_eV_per_atom": -0.669, "structure_is_from": "the Materials Project"}], "energy_above_that_mixture_meV_per_atom": 19}, "structure": {"cell": {"a": 3.003, "c": 15.196}, "sites": [["Ti", "1a", 0, 0, 0], ["Ti", "2g", 0, 0, 0.1976], ["Ti", "2g", 0, 0, 0.3917], ["Fe", "2h", 0.5, 0.5, 0.0992], ["Fe", "2h", 0.5, 0.5, 0.2989], ["Ir", "1d", 0.5, 0.5, 0.5]], "relaxed_in": "r²SCAN", "before_relaxation": {"source": "a calculated one from the Alexandria database", "space_group": "P4/mmm", "cell": {"a": 2.982, "c": 15.027}, "sites": [["Ti", "1a", 0, 0, 0], ["Ti", "2g", 0, 0, 0.1951], ["Ti", "2g", 0, 0, 0.3892], ["Fe", "2h", 0.5, 0.5, 0.0981], ["Fe", "2h", 0.5, 0.5, 0.2954], ["Ir", "1d", 0.5, 0.5, 0.5]]}}, "notes_on_the_results": {"notes": ["The magnetic order is undecided, since the lowest states are too close to rank with confidence."]}, "run_times": {"relaxation_and_ground_state": ["The learned potential PET-OMat, first guess at the structure, which DFT may not use (10 atoms): 11 s on 4 vCPUs (AMD EPYC).", "r²SCAN single point, 4 runs (10 atoms, spin-polarised): from 24 s (64 k-points) to 69 s (324 k-points, light settings) on 4 vCPUs (AMD EPYC), summing to 3.5 min.", "r²SCAN single point, 3 runs (20 atoms, 200 k-points, spin-polarised, light settings): 51 s to 3.3 min each on 16 vCPUs (AMD EPYC), summing to 5.2 min.", "r²SCAN relaxation, 5 runs (10 atoms, spin-polarised): from 20 s (288 k-points, 7 steps) to 29 s (324 k-points, 5 steps) on 16 vCPUs (AMD EPYC), summing to 2.1 min.", "r²SCAN single point, 46 runs (10 atoms): from 13 s (324 k-points, light settings) to 2.4 min (324 k-points, spin-polarised, light settings) on 4 vCPUs, summing to 43 min.", "r²SCAN single point, 18 runs (spin-polarised): from 12 s (20 atoms, 162 k-points, light settings) to 91 s (20 atoms, 200 k-points, light settings) on 16 vCPUs (AMD EPYC), summing to 9.7 min.", "r²SCAN relaxation (20 atoms, 144 k-points, spin-polarised, 8 steps): 9.6 min on 16 vCPUs (AMD EPYC).", "r²SCAN single point with band energies (10 atoms, 676 k-points, bands at 169 k-points, spin-polarised): 21 s on 16 vCPUs (AMD EPYC).", "r²SCAN single point with density of states (10 atoms, 162 k-points, 1,296-point k-mesh for the density of states, spin-polarised): 14 s on 16 vCPUs (AMD EPYC).", "r²SCAN+SOC single point with density of states (10 atoms, 162 k-points, 1,296-point k-mesh for the density of states): 35 s on 16 vCPUs (AMD EPYC).", "Together these used 10 vCPU-hours."]}}